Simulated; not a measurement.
{"formula": "SrCaYRuO6", "space_group": "Pc", "property": "surface energy and band edges", "of": {"face": "(0 0 1)", "terminations": ["O, with SrCa at 0.14 Å beneath it as cut", "2 O, with YRu at 0.39 Å beneath it as cut"]}, "method": {"name": "r²SCAN on a slab", "program": "dft"}, "notes": ["The cut breaks 9.1 Ca–O (2.43 to 2.88 Å), 9.1 Sr–O (2.50 to 2.89 Å), 3.0 Ru–O (1.95 Å) and 3.0 Y–O (2.23 Å) bonds per nm², for the two new faces together.", "The slab's two sides differ, so its energy and stress are their means, and any pair of numbers is in the order of the terminations.", "The slab is bare and stoichiometric. A learned potential (PET-OMat) chose its cut.", "The remaining notes are on the crystal's structure and ground state.", "r²SCAN can choose the wrong magnetic order, or give one to a crystal that really has none."], "caution": "Some of these results are doubtful; see the notes after them.", "structure": {"cell": {"a": 5.656, "b": 5.798, "c": 9.804, "beta": 124.66}, "sites": [["Sr", "2a", 0, 0.21, 0], ["Ca", "2a", 0.4732, 0.3051, 0.5002], ["Y", "2a", 0.7402, 0.2457, 0.2508], ["Ru", "2a", 0.2392, 0.251, 0.7491], ["O", "2a", 0.014, 0.4519, 0.7938], ["O", "2a", 0.1139, 0.031, 0.3035], ["O", "2a", 0.3864, 0.4794, 0.1994], ["O", "2a", 0.4707, 0.0652, 0.6989], ["O", "2a", 0.5531, 0.2866, 0.9822], ["O", "2a", 0.9033, 0.2246, 0.5179]], "relaxed_in": "r²SCAN", "starting_structure": "a calculated one from the Materials Project", "slab": {"atoms": 120, "thickness_A": 24.2, "surface_cell": {"a": 8.1, "b": 8.1, "gamma": 91.4}}}, "values": {"mean_surface_energy_J_per_m2": null, "ionisation_energy_eV": null, "electron_affinity_eV": null}, "ground_state": {"method": "r²SCAN", "program": "dft", "energy_above_hull_meV_per_atom": 17, "magnetic_order": "antiferromagnetic"}, "notes_on_the_results": {"notes": ["As cut, the slab has an electric field inside, from a polar cut or from charge that passes between its sides, and it wasn't relaxed. Another termination of this face needn't have one. Such a field tilts a slab's levels, and makes its energy depend on its thickness. So its figures are unreliable, and none is given as a value.", "The remaining notes are on the crystal's structure and ground state.", "In rougher runs, whose k-points may differ, another magnetic order lies only 0.8 meV per Ru above the one that is given, and has a gap in r²SCAN that is about 0.3 eV narrower.", "Without a U, the gap in r²SCAN of a compound with moments on an open d shell can be several times too narrow.", "The ground state leaves out spin–orbit coupling, which is strong on Ru, and can change or remove the moments, and with them the order and any gap."], "on_the_method": {"known_error": "None applies, since it gives no value."}}, "run_times": {"this_property": ["The learned potential PET-OMat, first guess at the structure, which DFT may not use (40 atoms): 12 s on 4 vCPUs (Intel Xeon).", "The learned potential PET-OMat, screening and relaxations of candidate slabs, 8 runs: from 11 s (at most 96 atoms) to 9.5 min (at most 200 atoms, 9 faces) on 16 vCPUs, summing to 28 min.", "r²SCAN single point, 20 runs (spin-polarised): from 25 s (40 atoms, 3×3×3 k-mesh) to 17 min (200 atoms, 6 k-points, cell with vacuum) on 16 vCPUs, summing to 79 min.", "r²SCAN single point, 2 runs (200 atoms, 30 k-points, spin-polarised, cell with vacuum): 12 to 23 min each on 32 vCPUs.", "r²SCAN relaxation in a fixed cell (80 atoms, 4 k-points, spin-polarised, cell with vacuum, 7 steps): 78 s on 16 vCPUs (AMD EPYC).", "r²SCAN single point (80 atoms, 9 k-points, spin-polarised, cell with vacuum): 2.4 min on 16 vCPUs (Intel Xeon).", "r²SCAN single point, 2 runs (40 atoms, 45 k-points, spin-polarised): 98 s to 2.2 min each on 4 vCPUs (Intel Xeon 6975P-C).", "r²SCAN relaxation in a fixed cell, 5 runs (spin-polarised, cell with vacuum): from 1.9 min (80 atoms, 4 k-points, 7 steps) to 14 min (200 atoms, 6 k-points, 7 steps) on 16 vCPUs (AMD EPYC), summing to 27 min.", "r²SCAN single point with band energies, 4 runs (spin-polarised): from 13 s (40 atoms, 16 k-points, bands at 1 k-point) to 20 min (200 atoms, 9 k-points, bands at 14 k-points, cell with vacuum) on 16 vCPUs (AMD EPYC), summing to 31 min.", "HSE06 single point with band energies (40 atoms, 16 k-points, bands at 4 k-points, spin-polarised): 77 s on 32 vCPUs (AMD EPYC).", "HSE06 single point, 3 runs (4 k-points, spin-polarised, cell with vacuum): from 5.1 min (80 atoms) to 13 min (120 atoms) on 16 vCPUs (AMD EPYC), summing to 24 min.", "Together these used 70 vCPU-hours.", "These runs were for 9 cuts of its faces together."]}}